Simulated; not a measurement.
{"formula": "Tl2GeBrCl3", "space_group": "I4mm", "property": "refractive index and optical absorption", "method": {"name": "r²SCAN+rVV10 by independent particles, moved to HSE06's gap, without excitons, local fields, phonons or spin–orbit coupling", "program": "dft", "known_error": "In our tests on 54 crystals with direct gaps over 1.2 eV, it missed the refractive index measured below the gap by 3% on average, while Abbe numbers were about a quarter too high, and absorption near the edge was often only half the measured."}, "notes": ["If p, d or f levels of Tl form a band edge, spin–orbit coupling mixes them, which can shrink the spread between polarisations.", "The onsets share the error of HSE06's gap. In our tests on 150 semiconductors to which it gave 1 to 4 eV, HSE06 missed the measured gap by 0.3 eV on average, and was up to about 1 eV too narrow in ionic ones.", "If this is a halide perovskite, its gap with the coupling is far too narrow: in our tests by 0.5 eV with germanium, and in static cubic cells by 1.1 to 2.1 with tin and 1.5 with lead.", "Coordinates of k are in the reciprocal axes of the conventional cell.", "The remaining notes are on the crystal's structure and ground state.", "Without spin–orbit coupling, the gap in r²SCAN+rVV10 of a halide of Tl or Pb is typically about 10% too narrow."], "caution": "Some of these results are doubtful; see the notes after them.", "structure": {"cell": {"a": 5.12, "c": 16.166}, "sites": [["Tl", "2a", 0, 0, 0], ["Tl", "2a", 0, 0, 0.2796], ["Ge", "2a", 0, 0, 0.6293], ["Br", "2a", 0, 0, 0.8079], ["Cl", "2a", 0, 0, 0.4719], ["Cl", "4b", 0, 0.5, 0.1338]], "relaxed_in": "r²SCAN+rVV10", "starting_structure": "a calculated one from the Open Quantum Materials Database"}, "values": {"refractive_index_at_long_wavelengths": 2.33, "electronic_permittivity": 5.45, "refractive_index_at_589_nm": 2.69, "refractive_index_at_589_nm_by_polarisation": {"across c": 2.81, "along c": 2.44}, "birefringence_at_long_wavelengths": 0.076, "birefringence_at_589_nm": 0.377, "abbe_number": null, "onset_of_direct_absorption_at_1_per_μm_eV": 1.95, "onset_above_band_gap_eV": 0.0, "onset_of_direct_absorption_at_10_per_μm_eV": 2.57, "direct_absorption_at_589_nm_per_μm": 9.6, "efficiency_of_an_ideal_solar_cell_0.5_μm_thick_by_direct_absorption_percent": 23.8}, "ground_state": {"method": "r²SCAN+rVV10", "program": "dft", "energy_above_hull_meV_per_atom": 55, "magnetic_order": "none"}, "notes_on_the_results": {"notes": ["Every transition is moved up by 0.46 eV, which makes the least direct gap 1.94 eV, as in HSE06. That is also its band gap.", "The transition across r²SCAN+rVV10's least direct gap, at the zone-boundary point k = (0.5, 0.5, 0), is allowed: its Kane energy 2|p|²/m is 4.40 eV, as a mean over polarisations (6.6 across c and 0.00 along c). Another strong transition lies only 0.05 eV higher, and isn't counted.", "Some polarisation reaches 1 per μm at 1.94 eV, and at 2.89 eV all of them do, a spread of 0.95 eV. By axis, it is first reached at 1.94 eV across c and 2.89 eV along c.", "Up to 9 eV, the mean ε₂, smoothed by 0.1 eV, has peaks of 2.3 at 2.2 eV, 3.7 at 4.1 eV, 7.3 at 5.6 eV and 7.5 at 6.3 eV.", "Light of 589 nm lies above the direct gap, so the index there is the real part of a complex one, which we haven't tested and which can change fast with the wavelength. The mean index doesn't rise from 656 nm to 486, where it is 2.71 and 2.48, so it has no Abbe number.", "The mean indices, the absorption, its onsets and the efficiency are from n and k averaged over the three principal polarisations, whose permittivities are the eigenvalues of the complex tensor. The electronic permittivity is the mean of those eigenvalues in the static limit, and so needn't be the mean index squared. At 589 nm the three polarisations have indices of 2.44, 2.81 and 2.81, and coefficients 4πk/λ of under 0.01, 14 and 14 per μm. Where the polarisations differ much, a real film or powder can be far from their mean, depending on its grains' size and orientation.", "Sunlight (AM1.5G) offers 15.9 mA/cm² above the band gap of 1.94 eV, of which a film 500 nm thick on a mirror, with no reflection at its front, absorbs 15.7. With only the radiative loss of a perfect absorber with that gap, a film's efficiency would be 23.8%.", "Spin–orbit coupling, which is left out, narrows the least direct gap by 0.07 eV, and may move the onsets by as much."]}, "run_times": {"this_property": ["HSE06 single point with band energies (7 atoms, 64 k-points, bands at 2 k-points): 20 s on 16 vCPUs (Intel Xeon).", "r²SCAN+rVV10 single point with independent-particle optics (7 atoms, 72 k-points, 72 bands, k·p interpolation between the k-points): 30 s on 4 vCPUs (Intel Xeon).", "r²SCAN+rVV10 single point with independent-particle optics (7 atoms, 72 k-points, 1 k-point for the optics, 12 empty bands): 33 s on 4 vCPUs (Intel Xeon).", "Together these used 9.5 vCPU-minutes."]}}